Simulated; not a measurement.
{"property": "capture of carriers at a defect's level", "host": "silicon", "formula": "Si", "space_group": "Fd-3m", "defect": "Au on a site of Si next to Te on a site of Si", "symbol": "Au_Si–Te_Si", "level": "(+1/0)", "series": ["Capture at the levels of Au_Si–Te_Si in silicon", "Capture at the (+1/0) level of Au_Si in silicon, alone and with a neighbouring defect", "Capture at the (+1/0) level of Te_Si in silicon, alone and with a neighbouring defect"], "method": "Every value is calculated by DFT, and not measured, in our plane-wave PAW DFT code. Each is under its method's name: the screened hybrid HSE06; DD-r²SCAN, which is r²SCAN with a share of 1/ε∞ = 0.089 of unscreened exact exchange; the middle-range hybrid HISS; or plain r²SCAN, whose gap is too narrow. The cell has 216 sites, on r²SCAN's lattice, with a shifted 2×2×2 k-mesh and smooth cutoffs centred on 330 eV (HSE06 and HISS) and 420 eV (DD-r²SCAN and r²SCAN). Each charge's start came from a search of many sites, shapes and spins in r²SCAN and HSE06, on an earlier build. HSE06 relaxed those starts. To find two states that a downhill path joins, one charge's structure is then given the other charge and relaxed. Each method relaxed both states at those spins, and followed each along the line through the minima, with closed shells kept unpolarised. Lower electronic states were searched for at both minima's structures, and not at the other points. The points take a looser SCF tolerance than the default, which moved a test's energy by under 0.2 meV. Where the carrier leaves its orbital on the defect, the difference of the two curves is extended as a straight line. Levels have Kumagai and Oba's correction (Phys. Rev. B 89, 195205), and count from that method's own band edges. Cross-sections follow Alkauskas, Yan and Van de Walle (Phys. Rev. B 90, 075202), on each method's anharmonic curves. All take HSE06's electron–phonon coupling with the bands within 26 meV of the edge, uncorrected for the cell's charge, and a point charge's Sommerfeld factor at HSE06's harmonic mean mass. That analysis is by our own code. There is no spin–orbit coupling, dispersion term, vibrational entropy or narrowing of the gap by vibrations.", "lab_check": {"result": "This kind missed most of the marks that were set before it was compared with measurements. Only its levels passed. The figures are HSE06's, mostly for Si, Ge and GaN, and no gate oxide or silicon nitride was checked.", "levels": "Passed in HSE06 and DD-r²SCAN, and missed in the other two. 55 of 57 were found, and missed by 0.13 eV on average (10% of the gap), and by up to 0.67. DD-r²SCAN's missed by 0.13, HISS's by 0.18 and r²SCAN's by 0.28. Differences within a host missed by 0.14 eV, which is 90% of their mean size, though those over 0.2 eV had the right sign in 93% of pairs. The only three in oxides (Ga₂O₃ and ZnO) were all about 0.4 eV too shallow (34 to 71% of their depth). HSE06's gaps of GaN and AlN are 8% too narrow, and the other hybrids' 5 to 16% too wide. Oxides' gaps may be further off.", "relaxation_energies": "Missed. 20 were too large by 0.17 eV on average (53% of the measured mean), as an offset and not a factor, and the other hybrids' were larger still. In GaN about 0.07 eV of that comes from how the measured ones are defined. Changes within a host were good to 28%, and those over 0.1 eV had the right sign in 96% of pairs. Ten phonon energies were 37% too low, largely as they leave out the ions beyond the cell.", "light": "Missed. All 16 energies were too low, by 0.45 eV on average (17%; DD-r²SCAN's missed by 12% and HISS's by 11%) and by up to 1.3 in ZnO, though changes over 0.2 eV within a host all had the right sign. Ten widths in GaN were within 11% on average, but their order was unreliable.", "cross_sections": "Missed badly. 30 of 44 got a value. The 16 that release under three times their relaxation energy were off by a median factor of 10, and by up to 10⁵. The other 14 were off by a median factor of about 6,000, and by up to 10¹⁰ or more, nearly all too low, as were all 7 at attractive centres.", "barriers": "Missed. The cross-sections' own had a value for only 11, which missed by 0.02 eV on average, or as much as their size. Of the 16 classical barriers on the curves, 8 were under 0.1 eV, and the rest were 0.12 to 2.3 eV. So a high barrier or a small cross-section here doesn't show that the real capture is slow."}, "known_error": "A random sample, of 69 levels of 25 defects, was repeated in HSE06 in a cell about twice as large, at one k-point. In gaps over 2 eV the levels moved by 0.3% of the gap on average, the relaxation energies by 1.5% of their mean and the barriers by 5% of theirs. In narrower gaps those were 1.3%, 7% and 27%, the last mostly in a few cases. Cross-sections typically moved under twofold, but at worst by over 10⁵ (in Ge). By the later, fuller set of those repeats, about one in nine distances between the minima, and one in seven Huang–Rhys factors, moved by 10% or more. Searching 26 crossings in all coordinates changed their barriers by about 20% of their mean, and lowered 5 by over 0.1 eV. In a small cell, VASP's HSE06 repeated 172 sums of the two relaxation energies to 0.3% of their mean in the wider gaps, and to 0.5% in the narrower. In one more it ended in another electronic state, and was 55% higher. A barrier that rests on an extended curve is rough. Searching 61 defects again, with three times the random moves, found a lower state at 7 of their 183 stable charges (4%).", "definitions": "Q is the mass-weighted distance along the straight line from the higher charge's minimum (x = 0) to the lower's (x = 1). A charge's relaxation energy is its energy at the other's structure above its own minimum. Its phonon energy is from the cell's curvature along Q about that minimum, and its Huang–Rhys factor counts the phonons in its relaxation. A barrier on the curves is the least classical energy at which the two states meet, with the carrier at its band's edge. Tunnelling or a crossing off the line can make a real activation energy far lower, and a repulsive centre's field adds to it. Marcus's is (released − λ)²/4λ, for the mean relaxation energy λ, where the two are within twofold. A capture is inverted if it releases more than the final charge's relaxation energy. Light's energies are vertical ones, between the level and that band's edge. They're given where they lie in the gap and both charges keep the carrier on the defect, and don't show that it glows. A width is at half height, for a Gaussian. It takes one vibration along the line for all those in the cell, and so is narrower than they would give wherever soft and stiff ones both take part. A cross-section is for direct capture by many phonons alone, into one final structure, and is the coefficient over √(3kT/m), with the density-of-states mass. It leaves out capture through excited or hydrogen-like states, other vibrations, Auger capture and light, so a real one can be far larger. The carrier is taken to be in its band, though many oxides trap holes by themselves. A host's atom between the sites, with an empty site beside it, has sometimes just swung aside by about 1 Å, with its bonds whole. A small v is a vacancy.", "notes_with_values_in_HSE06_unless_they_name_another_method": ["Some of these results are doubtful; see the notes after them."], "band_gap_eV": {"HSE06": 1.14, "DD-r²SCAN": 1.15, "HISS": 1.42, "r²SCAN": 0.77}, "level_above_valence_band_eV": {"HSE06": 0.46, "DD-r²SCAN": 0.47, "HISS": 0.63, "r²SCAN": 0.29}, "distance_between_the_minima_u½Å": {"HSE06": 2.63, "DD-r²SCAN": 2.5, "HISS": 2.53, "r²SCAN": 2.37}, "longest_move_of_an_atom_Å": {"HSE06": 0.13, "DD-r²SCAN": 0.13, "HISS": 0.13, "r²SCAN": 0.12}, "states": [{"charge": 1, "net_spin_μB": 2, "structure_in_HSE06": "One Au lies on a 4-fold site of Si, with 3 Si at 2.40 Å and 1 Te at 2.75 Å. One Te lies on a 4-fold site of Si, with 3 Si at 2.57 Å and 1 Au at 2.75 Å. Those two atoms are 2.75 Å apart.", "relaxation_energy_eV": {"HSE06": 0.16, "DD-r²SCAN": 0.16, "HISS": 0.18, "r²SCAN": 0.14}, "phonon_energy_meV": {"HSE06": 14, "DD-r²SCAN": 15, "HISS": 16, "r²SCAN": 15}, "Huang_Rhys_factor": {"HSE06": 11.0, "DD-r²SCAN": 11.0, "HISS": 12.0, "r²SCAN": 9.3}}, {"charge": 0, "net_spin_μB": 1, "structure_in_HSE06": "One Au lies 0.38 Å from a 4-fold site of Si, with 3 Si at 2.35 to 2.40 Å and 1 Te at 2.75 Å. One Te lies on a 4-fold site of Si, with 3 Si at 2.57 Å and 1 Au at 2.75 Å. Those two atoms are 2.75 Å apart.", "relaxation_energy_eV": {"HSE06": 0.16, "DD-r²SCAN": 0.15, "HISS": 0.17, "r²SCAN": 0.11}, "phonon_energy_meV": {"HSE06": 14, "DD-r²SCAN": 14, "HISS": 15, "r²SCAN": 14}, "Huang_Rhys_factor": {"HSE06": 11.0, "DD-r²SCAN": 11.0, "HISS": 11.0, "r²SCAN": 7.8}}], "electron_capture": {"reaction": "Au_Si–Te_Si(+1) + e⁻ → Au_Si–Te_Si(0)", "centre": "attractive", "energy_released_eV": {"HSE06": 0.68, "DD-r²SCAN": 0.68, "HISS": 0.79, "r²SCAN": 0.48}, "barrier_rests_on_an_extended_curve_in": "HSE06, DD-r²SCAN, HISS and r²SCAN", "barrier_on_the_curves_eV": {"HSE06": 0.49, "DD-r²SCAN": 0.53, "HISS": 0.62, "r²SCAN": 0.26}, "Marcus's_barrier_eV": {"HSE06": 0.42, "DD-r²SCAN": 0.46, "HISS": 0.53, "r²SCAN": 0.27}, "emitted_light_eV": {"HSE06": 0.52, "DD-r²SCAN": 0.53, "HISS": 0.62, "r²SCAN": 0.38}, "its_width_at_0_K_eV": {"HSE06": 0.11, "DD-r²SCAN": 0.11, "HISS": 0.11}, "absorbed_light_that_frees_the_carrier_eV": {"HSE06": 0.84, "DD-r²SCAN": 0.84, "HISS": 0.97, "r²SCAN": 0.62}, "doubts_on_the_cross_section": "In HSE06 the capture releases over three times its relaxation energy, where one vibration gives far too little, and other routes usually take over. An attractive centre often captures much faster through its hydrogen-like states.", "direct_multiphonon_cross_section_at_300_K_cm²": {"HSE06": 3.5e-22, "DD-r²SCAN": 1.3e-22, "HISS": 7.7e-24, "r²SCAN": 3.4e-19}, "its_range_among_the_hybrids_in_decades": 1.7, "in_HSE06": {"coupling_eV_per_u½Å": 0.0012, "coupling_taken_at": "Au_Si–Te_Si(0)", "Sommerfeld_factor_at_300_K": 7.4, "coefficient_at_300_K_cm³_per_s": 7.2e-15, "cross_section_cm²": {"150 K": "under 1e-24", "450 K": 1.9e-20}, "its_activation_energy_near_300_K_eV": 0.28}}, "hole_capture": {"reaction": "Au_Si–Te_Si(0) + h⁺ → Au_Si–Te_Si(+1)", "centre": "neutral", "energy_released_eV": {"HSE06": 0.46, "DD-r²SCAN": 0.47, "HISS": 0.63, "r²SCAN": 0.29}, "barrier_rests_on_an_extended_curve_in": "HSE06, DD-r²SCAN, HISS and r²SCAN", "barrier_on_the_curves_eV": {"HSE06": 0.17, "DD-r²SCAN": 0.2, "HISS": 0.32, "r²SCAN": 0.05}, "Marcus's_barrier_eV": {"HSE06": 0.14, "DD-r²SCAN": 0.16, "HISS": 0.3, "r²SCAN": 0.06}, "emitted_light_eV": {"HSE06": 0.3, "DD-r²SCAN": 0.31, "HISS": 0.45, "r²SCAN": 0.15}, "its_width_at_0_K_eV": {"HSE06": 0.11, "DD-r²SCAN": 0.11, "HISS": 0.12, "r²SCAN": 0.1}, "absorbed_light_that_frees_the_carrier_eV": {"HSE06": 0.62, "DD-r²SCAN": 0.62, "HISS": 0.8, "r²SCAN": 0.4}, "direct_multiphonon_cross_section_at_300_K_cm²": {"HSE06": 2.2e-16, "DD-r²SCAN": 8.5e-17, "HISS": 1.8e-18, "r²SCAN": 6.7e-15}, "its_range_among_the_hybrids_in_decades": 2.1, "in_HSE06": {"coupling_eV_per_u½Å": 0.015, "coupling_taken_at": "Au_Si–Te_Si(+1)", "Sommerfeld_factor_at_300_K": 1.0, "coefficient_at_300_K_cm³_per_s": 3.4e-09, "cross_section_cm²": {"150 K": 8.8e-18, "450 K": 8.7e-16}, "its_activation_energy_near_300_K_eV": 0.1}}, "agreement_between_methods": {"the_level_lies": {"in the gap's lower half": "HSE06, DD-r²SCAN, HISS and r²SCAN"}, "the_lower_barrier_on_the_curves_is": {"the hole's": "HSE06, DD-r²SCAN, HISS and r²SCAN"}, "the_electron's_capture_is": {"inverted": "HSE06, DD-r²SCAN, HISS and r²SCAN"}, "the_hole's_capture_is": {"inverted": "HSE06, DD-r²SCAN, HISS and r²SCAN"}, "range_of_λ_among_the_hybrids_as_percent_of_its_mean": 14}, "atoms_in_HSE06": {"orbital_that_takes_the_carrier": "By Löwdin's projections at x = 0.5 and one k-point, which can make like atoms differ, it has 24% on Si1 (mostly p), 24% on Si2 (mostly p) and 9% on Au1 (mostly d), and 13% on the half of the atoms that is furthest from the defect.", "bonds_and_near_distances_that_change_most_Å_from_+1_to_0": ["Si1–Au1 2.398 → 2.351", "Si2–Au1 2.398 → 2.351", "Si2–Si8 2.345 → 2.306", "Si7–Si1 2.345 → 2.306", "Si7–Si9 2.360 → 2.330", "Si10–Si8 2.360 → 2.331"], "columns": "atom | place at x = 0, in Å from the defect's middle | move to x = 1, in Å | moments at x = 0 and 1, in μB", "nearest_atoms": ["Au1 | -0.79 -0.79 -0.79 | 0.01 -0.14 0.01 | 0.40 0.21", "Te1 | 0.79 0.79 0.79 | -0.04 -0.03 -0.04 | 0.03 0.02", "Si1 | -2.08 -2.09 0.76 | -0.06 0.08 0.04 | 0.22 0.06", "Si2 | 0.76 -2.09 -2.08 | 0.04 0.08 -0.06 | 0.22 0.06", "Si3 | -2.09 0.76 -2.09 | 0.06 -0.06 0.06 | 0.22 0.19", "Si4 | -0.73 2.26 2.26 | 0.00 -0.02 -0.01 | 0.01 0.00", "Si5 | 2.26 2.25 -0.73 | -0.01 -0.02 0.00 | 0.01 0.00", "Si6 | 2.26 -0.73 2.26 | -0.02 0.01 -0.02 | 0.01 0.01", "Si7 | -3.37 -0.64 2.09 | -0.06 0.00 0.06 | 0.05 0.00", "Si8 | 2.09 -0.64 -3.37 | 0.06 0.00 -0.06 | 0.05 0.00", "Si9 | -4.72 -1.99 3.46 | -0.04 0.00 0.04 | 0.03 0.00", "Si10 | 3.46 -1.99 -4.72 | 0.04 0.00 -0.04 | 0.03 0.00"]}, "curves_in_HSE06": {"columns": "x | Q in u½Å | the cell's energy in eV above its own minimum, of Au_Si–Te_Si(+1) | of Au_Si–Te_Si(0). Brackets mark a point that the curve leaves out, as one charge's electrons are changing their state there or before it, and a dash one that wasn't obtained.", "points": ["-3.97 | -10.45 | 2.565 | –", "-2.85 | -7.50 | 1.382 | –", "-1.85 | -4.87 | 0.596 | –", "-0.91 | -2.38 | 0.144 | (0.275)", "0.00 | 0.00 | 0.000 | 0.155", "0.25 | 0.66 | 0.011 | 0.087", "0.50 | 1.32 | 0.042 | 0.039", "0.75 | 1.97 | 0.094 | 0.010", "1.00 | 2.63 | 0.165 | 0.000", "1.94 | 5.11 | 0.583 | 0.141", "2.94 | 7.73 | (1.208) | 0.603", "3.95 | 10.38 | (2.040) | 1.405", "4.99 | 13.13 | – | 2.600"]}, "repeats": {"HSE06_in_64_sites_at_one_k_point": {"level_above_valence_band_eV": 0.25, "distance_u½Å": 2.19, "relaxation_energies_eV": [0.14, 0.14], "barriers_eV": {"hole": 0.02}, "sum_of_that_cell's_own_two_relaxation_energies_at_those_structures_eV": {"HSE06 in our DFT code": 0.278, "HSE06 in VASP 6.6.1, at 600 eV": 0.28, "the RPA on HSE06's orbitals, in our DFT code, for which one k-point is rough, above all in a narrow gap": 0.254}}, "HSE06_in_512_sites_at_one_k_point": {"level_above_valence_band_eV": 0.46, "distance_u½Å": 2.67, "relaxation_energies_eV": [0.17, 0.15], "barriers_eV": {"electron": "0.4 to 0.8, by where the extension begins", "hole": 0.16}, "cross_sections_at_300_K_cm²": {"hole": 2.3e-16}}, "electron's_barrier_in_HSE06_by_a_search_in_all_coordinates_eV": "It was cut short, and gave no result."}, "host_crystal": {"primitive_cell_Å": ["0.0000 2.7221 -2.7221", "-2.7221 -2.7221 0.0000", "0.0000 2.7221 2.7221"], "supercell_matrix": [[-3, -6, -3], [-3, 0, 3], [-3, 0, -3]], "nearest_image_Å": 16.3, "means_over_directions_in_HSE06": {"optical_permittivity": 11.22, "static_permittivity": 11.2}, "masses_of_one_band_and_valley_in_HSE06": {"electron": {"density_of_states": 0.32, "harmonic_mean": 0.26}, "hole": {"density_of_states": 0.57, "harmonic_mean": 0.22}}}, "notes_on_the_results": {"notes_with_values_in_HSE06_unless_they_name_another_method": ["Au_Si–Te_Si(+1) has parallel spins that are shared among several atoms, which a hybrid's single determinant may favour too much.", "In the search for starts Au_Si–Te_Si(+1) had another spin within 0.1 eV, so its spin is undecided.", "In r²SCAN the carrier changes its orbital on the defect between the minima. The curves keep to one orbital, so barriers beyond that change are less sure."]}, "run_times": ["HSE06 relaxation and search for lower electronic states in our DFT code, 3 runs (216 atoms): 40 to 50 s each on one H200.", "HSE06 in our DFT code: both charges' relaxations, the points of both curves, and the searches for lower electronic states, 3 runs (64 to 512 atoms): 69 to 1,798 s each on one H200.", "HSE06 relaxation of the perfect supercell, and band edges in the primitive cell, in our DFT code (216 atoms): 14 s on one H100.", "HSE06 electron–phonon couplings with the band edges in our DFT code, 2 runs (216 to 512 atoms): 306 to 1,119 s each on one H200.", "DD-r²SCAN in our DFT code: both charges' relaxations, the points of both curves, and the searches for lower electronic states (216 atoms): 672 s on one H200.", "DD-r²SCAN relaxation of the perfect supercell, and band edges in the primitive cell, in our DFT code (216 atoms): 18 s on one H100.", "HISS in our DFT code: both charges' relaxations, the points of both curves, and the searches for lower electronic states (216 atoms): 357 s on one H200.", "HISS relaxation of the perfect supercell, and band edges in the primitive cell, in our DFT code (216 atoms): 37 s on one H200.", "r²SCAN in our DFT code: both charges' relaxations, the points of both curves, and the searches for lower electronic states (216 atoms): 2,294 s on 32 vCPUs (AMD EPYC).", "r²SCAN relaxation of the perfect supercell, and band edges in the primitive cell, in our DFT code (216 atoms): 38 s on 32 vCPUs (AMD EPYC).", "HSE06 relaxation of the perfect supercell, and band edges in the primitive cell, in our DFT code, 2 runs (64 to 512 atoms): 10 to 18 s each on one H200.", "HSE06 search for the two states' crossing in all coordinates, in our DFT code, 2 runs (216 atoms): 984 to 4,475 s each on one H200.", "two points in the RPA on HSE06's orbitals in our DFT code, in the small cell, 2 runs (64 atoms): 222 to 236 s each on one H200."]}